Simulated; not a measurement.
{"formula": "SiB6", "space_group": "Pm-3m", "property": "the elastic constants, and the bulk, shear and Young's moduli", "method": {"name": "small strains, starting from the crystal as relaxed in SCAN", "program": "VASP 6.6.1", "run_in": "SCAN", "as_run": ["VASP strained the relaxed crystal, in SCAN."], "by_quantity": ["elastic constant C₁₁, elastic constant C₁₂, elastic constant C₁₃, elastic constant C₃₃, elastic constant C₄₄, elastic constant C₆₆: SCAN; from a calculation that gave no moduli"], "in_general": "The cell is strained slightly along each independent direction, its atoms are relaxed, and the elastic constants are read from the stresses, in the ground state's own method and magnetic order. The moduli are Hill's means for a dense polycrystal at 0 K. They say how a perfect crystal gives at first, and nothing of when it yields or breaks. Our DFT code, VASP or ABINIT gives the forces and stresses, and our own scripts fit the constants to them. Outside our DFT code they also relax the atoms, and they correct VASP's stress for its cutoff."}, "notes": ["VASP strained the relaxed crystal, in SCAN."], "caution": "Some of these results are doubtful; see the notes after them.", "structure": {"cell": {"a": 4.116}, "sites": [["Si", "1a", 0, 0, 0], ["B", "6f", 0.2001, 0.5, 0.5]], "relaxed_in": "SCAN", "starting_structure": "a calculated one from the Materials Project"}, "values": {"bulk_modulus_in_GPa": null, "shear_modulus_in_GPa": null, "Young's_modulus_in_GPa": null}, "notes_on_the_results": {"notes": ["Elastic constants in GPa (atoms relaxed under strains of about 1%): C₁₁ = 429, C₁₂ = 19.5, C₄₄ = −14.4.", "The crystal is mechanically unstable, and has no moduli: the strain ε₆ lowers its energy."], "on_the_method": {"caveats": ["The crystal is mechanically unstable, and has no moduli: the strain ε₆ lowers its energy.", "This cubic structure comes from an early report, and calculations find it mechanically unstable. Real SiB₆ is a far larger, disordered orthorhombic crystal."]}}, "run_times": {"this_calculation": ["The learned potential PET-OMat, finite-difference Hessian to precondition DFT's relaxation, 2 runs (7 atoms): 7 to 9 s each on 4 vCPUs (Intel Xeon).", "VASP, SCAN relaxation in a fixed cell for the elastic constants, 2 runs (7 atoms, 17×17×17 k-mesh, 3 steps): 2.6 to 3.4 min each on 16 vCPUs.", "Together these used 96 vCPU-minutes."]}}